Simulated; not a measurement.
{"defect": "W in place of Hf", "place": "2.7 Å into the amorphous HfO₂ from interface 1, monolayer WSe₂ under amorphous HfO₂", "stack": "amorphous HfO₂ on monolayer WSe₂", "series": ["W on the Hf site of amorphous HfO₂ in a stack of amorphous HfO₂ on monolayer WSe₂, by its depth at interface 1, monolayer WSe₂ under amorphous HfO₂"], "model": "The clean cell has 210 atoms and is 13.2 × 11.4 Å in the plane. It repeats 6 Å of monolayer WSe₂ and 14 Å of amorphous HfO₂, with no vacuum. The periodic stack alternates unstrained monolayer WSe₂ with amorphous HfO₂, whose outermost O atoms are 12 Å apart, across van der Waals gaps. Two Se atoms have weak bonds, of 3.2 and 3.3 Å, to exposed Hf. The oxide's faces have 2.7 hydroxyl groups per nm². The oxide was melted and quenched alone, between flat walls, on the learned potential NEP89, and then annealed on the learned potential PET-MAD, while a restraint kept the film from polarising along the normal. This one was chosen from 8 that r²SCAN+rVV10 relaxed, by their energies, gaps, built-in fields and odd coordinations. r²SCAN+rVV10 aged it by keeping whichever of 126 local disturbances lowered it, and relaxed its atoms and its period. It is one model of many possible local structures.", "method": "Plane-wave PAW DFT in our DFT code, with waves that fade out about a cutoff of 510 eV and end at 561, the one k-point (¼, ¼, ¼) and 0.01 eV of Gaussian smearing. The meta-GGA r²SCAN and the screened hybrid HSE06 each relaxed all the atoms, at a fixed lattice. In this stack r²SCAN has rVV10 and HSE06 has D3(BJ), and the others have no dispersion. In the model that corrects for periodic images, the sheet has its bulk crystal's permittivities over one layer's spacing, and a further 0.6 Å of vacuum, with smoothed edges, parts it from the insulator on each side. That width was fitted to the far atoms' potentials in 58 charged states of such stacks with glasses, and in five with h-BN. The learned potential PET-MAD, which knows no charge, relaxed 42 starts near this site and proposed 10 forms. Rough neutral single points, and then the relaxed states' orbitals, suggested which charges could be stable with the Fermi level between about -1.6 and 3.2 eV on HSE06's scale below. No charge past ±4 was tried, nor past ±2 in a cell that differs from the clean one only by an O atom or an added H. r²SCAN relaxed the likeliest forms, and some that were built by rule, with the charge +2, +1, 0, −1 or −2. In each charge that it held, it also relaxed any new form among the lowest two that another learned potential found from those forms and 32 or more distortions. That search had two rounds, whose starts and forms are counted together, repeats included. The second had more and other distortions, and handed up to twice as many forms to r²SCAN. HSE06 relaxed the lowest of them and further starts, with the charge +2, +1, 0, −1 or −2. Each charge's lowest state was then solved again, in every functional, with a free spin and a search for lower electronic states. A charge counts only if it stays at the defect. Its periodic images are removed by this study's own solution of Komsa and Pasquarello's model, with a Gaussian charge and a fitted dipole between layers of calculated permittivity, lined up at the far atoms. As a check, HSE06 relaxed each state again in a cell of twice the area, without that search. A layer's band edges are calculated apart, in the same functional on a k-mesh, and lined up by the potential at its inner atoms. They are the bulk material's, and lack a thin layer's confinement, though a monolayer's are those of the lone sheet. A crystal's have r²SCAN's shift from spin–orbit coupling, which nothing else has, and a glass's lie in the tails of its bands. No energy has vibrations or temperature.", "known_errors": "Against 10 measured levels of dangling bonds at Si and SiC under SiO₂, HSE06 was 0.58 eV off on average (28% of the gap). That failed our check, as it did no better between like cases than predicting no change. On Si its +1/0 levels were on average 0.31 eV too low (28%), and its 0/−1 levels 0.13 eV too high (12%). On SiC those of a C adatom over a second-layer C, which may not be the measured centre, were 2.01 eV too high (62%). Against 46 measured levels of main-group defects in bulk crystals, placed in the middle of such stacks' channels, HSE06 gave a value for 43, and was 0.13 eV off on average (7% of the gap). That missed our marks, but beat predicting no change between like cases. Against 24 measured levels of transition metals placed likewise, HSE06 was 0.18 eV off on average (13% of the gap). That passed our check. Against 9 measured levels in insulators, which are less surely assigned, HSE06 gave a value for 7, and was 0.54 eV off on average (8% of the insulator's calculated gap), mostly too low. That missed our marks, but beat predicting no change between like cases. Against 36 measured valence offsets at insulators, HSE06 was 0.73 eV off on average (36% of their size), mostly too low. That missed our marks, but beat predicting no change between like cases. HSE06's isotropic hyperfine couplings were a median of 22% from 9 measured ones. That missed our marks, but beat predicting no change between like cases. A 4×4 k-mesh moved r²SCAN's formation energies of seven defects by up to 0.03 eV (about 1%) in a stack on Si that is 12 Å wide, and a Si vacancy's by 0.18 eV (about 5%) in one of 11 Å. The search for forms had one round unless the method says two, and it can miss a lower one, above all in a glass. After one round, a harder search put some charge over 0.1 eV lower in r²SCAN in 18 of 70 random defects, by 0.55 eV on average (19% of those formation energies) and up to 1.3. After two, a third round did so in 8 of 50 others, by 0.47 eV on average (23% of those formation energies) and up to 1.0. A state with fewer than two unpaired electrons had our DFT code's light search for lower electronic states, and its standard one lowered none of 180 such states. In 139 defects, VASP's r²SCAN levels on the same structures differed by 0.02 eV on average (0.8% of the first layer's HSE06 gap).", "notes": ["In HSE06 these atoms have left their sites in the clean stack, by up to 1.8 Å: in charge −1 and −2, O162. The energies and levels of such a charge include that rearrangement.", "In HSE06's charge −1 the atoms that have moved or rebonded reach nearly or right across the cell, so that form may need its own periodic images. A cell of twice the area gave no check of it.", "The defect may have further levels in its own layer's wider gap, since a charge whose orbital lies in the bands of monolayer WSe₂ can't be kept on it here.", "A level within about 1 eV of an edge of amorphous HfO₂ may be that of a carrier which the glass traps by itself, beside the defect.", "At a level outside the gap of monolayer WSe₂, one of the two charges would in time give its carrier to those bands. It stays at the defect here, since this thin cell's gap is wider or its own atoms hold it.", "In the cell of twice the area, the stack rearranged far from the defect in charge −2, so that gives no check."], "conventions": "Edges, levels and orbitals count from each functional's own valence edge of monolayer WSe₂, where that layer comes nearest to the defect. A formation energy has the Fermi level there, and exchanges atoms with bcc W and hcp Hf. A solid element has its r²SCAN structure, a dense k-mesh, and no spin unless it's Cr, Mn, Fe, Co or Ni. A hybrid's energy for a metal is a doubtful zero, as the program often warned there of an unstable state, and its search lowered Co and Ni by 0.1 to 0.3 eV an atom. Atoms keep their numbers in the clean stack. The near atoms' places count from the defect's centre, with z across the layers. Each is at its periodic image nearest that, so a bond may cross the cell's edge. An IAO charge is an atom's charge in our DFT code's intrinsic atomic orbitals. A distortion leaves out any shift of the whole sheet against the film.", "the_site_in_the_clean_stack_in_HSE06": {"atoms": [{"atom": "Hf68", "bonds_angstrom": ["O 1.990", "O 2.090", "O 2.092", "O 2.160", "O 2.162", "O 2.240", "O 2.688"], "iao_charge": 1.56}]}, "band_edges_eV": {"HSE06": {"monolayer WSe₂": {"valence": 0.0, "conduction": 1.75}, "amorphous HfO₂": {"valence": -2.35, "conduction": 3.2}}, "HISS": {"monolayer WSe₂": {"valence": 0.0, "conduction": 1.82}, "amorphous HfO₂": {"valence": -2.89, "conduction": 3.47}}, "TASK": {"monolayer WSe₂": {"valence": 0.0, "conduction": 1.49}, "amorphous HfO₂": {"valence": -1.87, "conduction": 3.45}}, "r²SCAN": {"monolayer WSe₂": {"valence": 0.0, "conduction": 1.41}, "amorphous HfO₂": {"valence": -1.81, "conduction": 2.61}}}, "lowest held charges as the Fermi level rises through the gap of monolayer WSe₂": {"HSE06": ["+2", "+1", "0"], "HISS": ["+2", "+1", "0"], "TASK": ["+2", "+1", "0"], "r²SCAN": ["+2", "+1", "0"]}, "charge_transition_levels": [{"charges": "+2/+1", "eV": {"HSE06": 0.58, "HISS": 0.4, "TASK": 0.69, "r²SCAN": 0.5}, "against monolayer WSe₂": {"in the gap": ["HSE06", "HISS", "TASK", "r²SCAN"]}, "in_HSE06": {"both_charges_can_be_the_lowest": true, "from the edges of monolayer WSe₂, eV": {"over_valence": 0.58, "under_conduction": 1.17}, "from the edges of amorphous HfO₂, eV": {"over_valence": 2.93, "under_conduction": 2.63}, "at the fixed atoms of charge +2": {"vertical_level_eV": 1.6, "relaxation_energy_eV": 1.03}, "at the fixed atoms of charge +1": {"vertical_level_eV": -0.43, "relaxation_energy_eV": 1.01}, "eV in a cell of twice the area": 0.61}}, {"charges": "+1/0", "eV": {"HSE06": 1.39, "HISS": 1.3, "TASK": 1.28, "r²SCAN": 1.2}, "against monolayer WSe₂": {"in the gap": ["HSE06", "HISS", "TASK", "r²SCAN"]}, "in_HSE06": {"both_charges_can_be_the_lowest": true, "mass_weighted_distortion_angstrom_root_u": 3.8, "from the edges of monolayer WSe₂, eV": {"over_valence": 1.39, "under_conduction": 0.36}, "from the edges of amorphous HfO₂, eV": {"over_valence": 3.74, "under_conduction": 1.81}, "at the fixed atoms of charge 0": {"vertical_level_eV": 0.33, "relaxation_energy_eV": 1.06}, "eV in a cell of twice the area": 1.42}}, {"charges": "0/−1", "eV": {"HSE06": 2.1, "HISS": 2.32, "TASK": 2.07, "r²SCAN": 1.82}, "against monolayer WSe₂": {"over the conduction edge": ["HSE06", "HISS", "TASK", "r²SCAN"]}, "in_HSE06": {"both_charges_can_be_the_lowest": true, "mass_weighted_distortion_angstrom_root_u": 21.7, "note": "The two charges differ in their bonds, so the distortion and any relaxation energy include that rebonding, which may have a barrier.", "from the edges of monolayer WSe₂, eV": {"over_valence": 2.1, "under_conduction": -0.35}, "from the edges of amorphous HfO₂, eV": {"over_valence": 4.45, "under_conduction": 1.11}, "at the fixed atoms of charge −1": {"vertical_level_eV": 0.81, "relaxation_energy_eV": 1.29}}}, {"charges": "−1/−2", "eV": {"HSE06": 2.16, "HISS": 2.56, "TASK": 1.89}, "against monolayer WSe₂": {"over the conduction edge": ["HSE06", "HISS", "TASK"]}, "in_HSE06": {"both_charges_can_be_the_lowest": true, "mass_weighted_distortion_angstrom_root_u": 13.3, "note": "The two charges differ in their bonds, so the distortion and any relaxation energy include that rebonding, which may have a barrier.", "from the edges of monolayer WSe₂, eV": {"over_valence": 2.16, "under_conduction": -0.41}, "from the edges of amorphous HfO₂, eV": {"over_valence": 4.51, "under_conduction": 1.04}, "at the fixed atoms of charge −2": {"vertical_level_eV": 1.06, "relaxation_energy_eV": 1.09}}}], "U = E(q+1) + E(q−1) − 2E(q), in eV, by q": {"+1": {"HSE06": 0.81, "HISS": 0.9, "TASK": 0.59, "r²SCAN": 0.7}, "0": {"HSE06": 0.71, "HISS": 1.01, "TASK": 0.8, "r²SCAN": 0.62}, "−1": {"HSE06": 0.06, "HISS": 0.25, "TASK": -0.19}}, "charge_states": [{"charge": "+2", "formation_energy_eV": {"HSE06": 4.81, "HISS": 4.75, "r²SCAN": 4.89}, "in_HSE06": {"net_spin_moment_mu_B": 0, "atoms": [{"atom": "W211", "bonds_angstrom": {"O122": 1.785, "O113": 1.93, "O162": 1.936, "O185": 1.937, "O128": 2.01, "O126": 2.102, "O140": 2.682}, "iao_charge": 2.04}, {"atom": "Hf51", "bonds_angstrom": {"O195": 1.905, "O174": 2.055, "O106": 2.066, "O189": 2.105, "O140": 2.276, "O139": 2.514, "O126": 2.67}, "iao_charge": 1.56, "iao_charge_in_the_clean_stack": 1.57}, {"atom": "O122", "bonds_angstrom": {"W211": 1.785, "Hf86": 2.267}, "bond_angles_degrees": [101.4], "iao_charge": -0.65, "iao_charge_in_the_clean_stack": -0.77}, {"atom": "Hf65", "bonds_angstrom": {"O190": 1.918, "O144": 2.042, "O125": 2.049, "O187": 2.089, "O177": 2.121, "O183": 2.721}, "iao_charge": 1.55, "iao_charge_in_the_clean_stack": 1.55}, {"atom": "O178", "bonds_angstrom": {"Hf95": 2.159, "Hf62": 2.189, "Hf67": 2.231}, "bond_angles_degrees": [90.4, 99.0, 165.2], "iao_charge": -0.84, "iao_charge_in_the_clean_stack": -0.86}, {"atom": "Hf80", "bonds_angstrom": {"O167": 1.976, "O156": 1.977, "O175": 2.073, "O143": 2.12, "O163": 2.237, "O134": 2.249}, "iao_charge": 1.55, "iao_charge_in_the_clean_stack": 1.56}, {"atom": "O194", "bonds_angstrom": {"Hf52": 2.051, "Hf86": 2.058, "Hf63": 2.227, "Hf64": 2.588}, "bond_angles_degrees": [84.3, 87.2, 109.0, 109.4, 109.9, 139.0], "iao_charge": -0.77, "iao_charge_in_the_clean_stack": -0.79}], "new_bonds_angstrom": {"Hf64–O194": 2.59, "O113–W211": 1.93, "O122–W211": 1.79, "O126–W211": 2.1, "O128–W211": 2.01, "O140–W211": 2.68, "O162–W211": 1.94, "O185–W211": 1.94}, "broken_bonds_angstrom": {"Hf51–O122": 2.86, "Hf65–O178": 2.91, "Hf80–O194": 3.21}, "largest_move_of_a_host_atom_angstrom": {"within 5 Å": 0.54, "beyond": 0.19}, "localised_orbitals": [{"eV": 1.34, "spin": "both", "filling": 0.0, "share_on_the_near_atoms": 0.94, "largest_shares": {"W211": 0.55, "O122": 0.11}}, {"eV": 1.85, "spin": "both", "filling": 0.0, "share_on_the_near_atoms": 0.89, "largest_shares": {"W211": 0.49, "O113": 0.08}}, {"eV": 2.27, "spin": "both", "filling": 0.0, "share_on_the_near_atoms": 0.39, "largest_shares": {"W211": 0.2, "O122": 0.04, "W45": 0.04, "W35": 0.04}}], "included_correction_for_periodic_images_eV": 0.17, "near_atoms_angstrom": {"W211": [0.04, -0.04, 0.15], "O122": [-0.94, -0.98, -1.0], "O128": [-0.03, 1.71, -0.83], "O185": [1.86, 0.5, -0.24], "O162": [0.91, -1.76, 0.34], "O113": [0.29, 0.2, 2.05], "O126": [-1.78, 0.84, 0.7], "O140": [-1.83, -1.5, 1.4], "Hf86": [-1.0, -3.01, 0.01], "Hf57": [-1.65, 2.78, -0.08], "Hf94": [1.91, 2.56, -1.16], "Hf91": [-2.43, 0.4, 2.69], "O163": [-0.88, 3.06, 1.96], "Hf51": [-3.6, -1.0, 0.06], "Hf73": [3.73, 0.59, 0.69], "Hf88": [1.25, -1.23, 3.43], "Hf82": [0.32, 2.18, 3.25], "O195": [-3.84, 0.25, -1.36], "O106": [-2.96, -2.85, -0.6], "Hf64": [2.77, -3.21, 0.36], "O194": [0.43, -4.19, 0.89], "O189": [-4.27, 0.0, 1.78], "O143": [-0.87, 4.7, 0.02], "O134": [-3.25, 3.67, 1.04], "O175": [-2.1, -4.32, 1.43], "O139": [-4.09, -2.61, 1.93], "Hf52": [1.22, -4.53, 2.75], "Hf63": [0.96, 5.55, -0.46], "Hf80": [-1.76, 5.12, 1.9], "O174": [-5.38, -1.98, -0.3], "O156": [-0.29, 5.59, 3.13], "O167": [-3.27, 5.05, 3.17], "Hf62": [-3.7, -1.19, 5.93], "O183": [-5.31, -0.25, 6.83], "O178": [-4.21, -2.63, 7.5], "Hf95": [-2.37, -2.56, 8.63], "O144": [6.16, -2.25, 6.81], "O177": [5.5, 0.02, 7.93], "O125": [4.73, -2.19, 9.52], "Hf67": [-4.87, -4.43, 8.66], "Hf65": [6.54, -1.65, 8.73], "O187": [-5.59, -0.04, 9.52], "O190": [-5.97, -3.16, 9.7]}}, "change of HSE06's formation energy in a cell of twice the area, eV": -0.07, "higher_forms_without_the_electronic_search": {"HSE06": [{"eV_higher": 0.15, "net_spin_moment_mu_B": 0, "new_bonds_angstrom": {"Hf72–O199": 2.56, "Hf86–O188": 2.51, "Hf91–O163": 2.38, "O113–W211": 1.97, "O122–W211": 1.79, "O126–W211": 2.05, "O128–W211": 2.05, "O140–W211": 2.54, "O162–W211": 1.93, "O185–W211": 1.91}, "broken_bonds_angstrom": {"Hf51–O122": 3.25, "Hf62–O178": 3.18, "Hf65–O183": 2.93, "Hf86–O175": 2.97, "Hf91–O140": 2.83}}], "r²SCAN": [{"eV_higher": 0.1, "net_spin_moment_mu_B": 0, "new_bonds_angstrom": {"Hf72–O199": 2.52, "Hf86–O188": 2.47, "Hf88–O162": 2.79, "Hf91–O163": 2.39, "O113–W211": 1.98, "O122–W211": 1.8, "O126–W211": 2.06, "O128–W211": 2.06, "O140–W211": 2.55, "O162–W211": 1.95, "O185–W211": 1.92}, "broken_bonds_angstrom": {"Hf51–O122": 3.26, "Hf62–O178": 3.13, "Hf65–O183": 2.89, "Hf86–O175": 2.92}}]}}, {"charge": "+1", "formation_energy_eV": {"HSE06": 5.38, "HISS": 5.16, "r²SCAN": 5.38}, "in_HSE06": {"net_spin_moment_mu_B": 1, "atoms": [{"atom": "W211", "bonds_angstrom": {"O122": 1.875, "O113": 1.988, "O185": 1.991, "O128": 1.998, "O162": 2.037, "O126": 2.122}, "iao_charge": 1.84}, {"atom": "Hf80", "bonds_angstrom": {"O156": 1.981, "O167": 1.983, "O175": 2.051, "O143": 2.114, "O134": 2.232, "O163": 2.255}, "iao_charge": 1.54, "iao_charge_in_the_clean_stack": 1.56}, {"atom": "O194", "bonds_angstrom": {"Hf52": 2.045, "Hf86": 2.068, "Hf63": 2.237, "Hf64": 2.518}, "bond_angles_degrees": [86.5, 88.9, 106.4, 108.2, 109.4, 140.3], "iao_charge": -0.77, "iao_charge_in_the_clean_stack": -0.79}], "new_bonds_angstrom": {"Hf64–O194": 2.52, "O113–W211": 1.99, "O122–W211": 1.87, "O126–W211": 2.12, "O128–W211": 2.0, "O162–W211": 2.04, "O185–W211": 1.99}, "broken_bonds_angstrom": {"Hf80–O194": 3.25}, "largest_move_of_a_host_atom_angstrom": {"within 5 Å": 0.56, "beyond": 0.32}, "hirshfeld_spins": {"W211": 0.78}, "hyperfine_couplings_MHz": [{"atom": "W211", "isotope": "W-183", "isotropic": -99.0, "principal_values": [-161.2, -104.7, -31.1]}, {"atom": "Hf86", "isotope": "Hf-177", "isotropic": 22.1, "principal_values": [20.6, 21.2, 24.4]}, {"atom": "O122", "isotope": "O-17", "isotropic": 0.6, "principal_values": [-15.9, 7.9, 9.8]}, {"atom": "O113", "isotope": "O-17", "isotropic": -1.0, "principal_values": [-12.6, 4.1, 5.4]}], "localised_orbitals": [{"eV": -0.16, "spin": "up", "filling": 1.0, "share_on_the_near_atoms": 0.96, "largest_shares": {"W211": 0.59}}, {"eV": 2.12, "spin": "up", "filling": 0.0, "share_on_the_near_atoms": 0.8, "largest_shares": {"W211": 0.45}}, {"eV": 2.52, "spin": "down", "filling": 0.0, "share_on_the_near_atoms": 0.4, "largest_shares": {"W211": 0.22}}], "included_correction_for_periodic_images_eV": 0.03, "near_atoms_angstrom": {"W211": [0.01, 0.01, 0.11], "O122": [-1.14, -1.06, -0.92], "O128": [-0.05, 1.74, -0.88], "O185": [1.88, 0.61, -0.2], "O162": [0.92, -1.81, 0.13], "O113": [0.27, 0.18, 2.07], "O126": [-1.86, 0.85, 0.68], "O140": [-1.86, -1.51, 1.47], "Hf86": [-1.0, -2.98, -0.02], "Hf57": [-1.67, 2.78, -0.08], "Hf94": [1.92, 2.58, -1.13], "Hf51": [-3.5, -0.96, -0.01], "Hf91": [-2.42, 0.36, 2.69], "O163": [-0.88, 3.04, 1.95], "Hf73": [3.72, 0.62, 0.71], "Hf88": [1.23, -1.22, 3.43], "Hf82": [0.31, 2.14, 3.22], "Hf64": [2.67, -3.12, 0.33], "O194": [0.44, -4.15, 0.89], "O143": [-0.88, 4.71, 0.02], "O134": [-3.26, 3.69, 1.05], "O175": [-2.1, -4.34, 1.45], "Hf52": [1.23, -4.52, 2.75], "Hf63": [0.95, 5.55, -0.44], "Hf80": [-1.77, 5.12, 1.9], "O156": [-0.28, 5.6, 3.12], "O167": [-3.27, 5.04, 3.19]}}, "change of HSE06's formation energy in a cell of twice the area, eV": -0.04, "higher_forms_without_the_electronic_search": {"HSE06": [{"eV_higher": 0.04, "net_spin_moment_mu_B": 1, "new_bonds_angstrom": {"O113–W211": 2.0, "O122–W211": 1.74, "O126–W211": 2.01, "O128–W211": 1.95, "O185–W211": 1.99}, "broken_bonds_angstrom": {"Hf51–O122": 3.12, "Hf65–O178": 2.94}}], "r²SCAN": [{"eV_higher": 0.06, "net_spin_moment_mu_B": 1, "new_bonds_angstrom": {"O113–W211": 2.01, "O122–W211": 1.75, "O126–W211": 2.03, "O128–W211": 1.96, "O185–W211": 2.0}, "broken_bonds_angstrom": {"Hf51–O122": 3.09}}, {"eV_higher": 0.11, "net_spin_moment_mu_B": 1, "new_bonds_angstrom": {"O113–W211": 1.96, "O122–W211": 1.78, "O128–W211": 2.07, "O162–W211": 2.04, "O185–W211": 1.9}, "broken_bonds_angstrom": {"Hf51–O122": 2.91, "Hf91–O113": 2.94}}, {"eV_higher": 0.36, "net_spin_moment_mu_B": 1, "new_bonds_angstrom": {"Hf91–O163": 2.31, "O113–W211": 1.99, "O122–W211": 1.82, "O126–W211": 2.18, "O140–W211": 2.22, "O162–W211": 1.9, "O185–W211": 1.98}, "broken_bonds_angstrom": {"Hf51–O122": 3.22, "Hf62–O178": 3.12, "Hf65–O183": 2.84, "Hf80–O194": 2.89, "Hf86–O162": 3.08, "Hf87–O161": 2.99, "Hf91–O140": 2.88}}]}}, {"charge": "0", "formation_energy_eV": {"HSE06": 6.77, "HISS": 6.46, "r²SCAN": 6.58}, "in_HSE06": {"net_spin_moment_mu_B": 2, "atoms": [{"atom": "W211", "bonds_angstrom": {"O122": 1.925, "O185": 2.03, "O162": 2.069, "O128": 2.106, "O113": 2.127, "O126": 2.181}, "iao_charge": 1.61}, {"atom": "Hf80", "bonds_angstrom": {"O156": 1.988, "O167": 1.992, "O175": 2.047, "O143": 2.1, "O134": 2.205, "O163": 2.262}, "iao_charge": 1.54, "iao_charge_in_the_clean_stack": 1.56}, {"atom": "O194", "bonds_angstrom": {"Hf52": 2.035, "Hf86": 2.076, "Hf63": 2.232, "Hf64": 2.535}, "bond_angles_degrees": [86.5, 88.5, 105.1, 108.0, 109.4, 141.0], "iao_charge": -0.77, "iao_charge_in_the_clean_stack": -0.79}], "new_bonds_angstrom": {"Hf64–O194": 2.53, "O113–W211": 2.13, "O122–W211": 1.93, "O126–W211": 2.18, "O128–W211": 2.11, "O162–W211": 2.07, "O185–W211": 2.03}, "broken_bonds_angstrom": {"Hf80–O194": 3.23}, "largest_move_of_a_host_atom_angstrom": {"within 5 Å": 0.54, "beyond": 0.28}, "hirshfeld_spins": {"W211": 1.53}, "hyperfine_couplings_MHz": [{"atom": "W211", "isotope": "W-183", "isotropic": -49.3, "principal_values": [-69.0, -43.9, -34.9]}, {"atom": "O185", "isotope": "O-17", "isotropic": -5.1, "principal_values": [-9.9, -3.6, -1.8]}, {"atom": "O128", "isotope": "O-17", "isotropic": -2.6, "principal_values": [-9.2, -1.9, 3.4]}, {"atom": "O113", "isotope": "O-17", "isotropic": -3.6, "principal_values": [-7.6, -4.8, 1.7]}], "localised_orbitals": [{"eV": 0.22, "spin": "up", "filling": 1.0, "share_on_the_near_atoms": 0.96, "largest_shares": {"W211": 0.63}}, {"eV": 0.64, "spin": "up", "filling": 1.0, "share_on_the_near_atoms": 0.95, "largest_shares": {"W211": 0.58}}], "included_correction_for_periodic_images_eV": 0.0, "near_atoms_angstrom": {"W211": [0.0, 0.0, 0.0], "O122": [-1.27, -1.1, -0.94], "O185": [1.91, 0.68, -0.16], "O162": [0.94, -1.85, 0.04], "O128": [-0.05, 1.88, -0.95], "O113": [0.27, 0.22, 2.1], "O126": [-1.92, 0.82, 0.62], "O140": [-1.9, -1.54, 1.5], "Hf86": [-1.03, -2.97, -0.02], "Hf57": [-1.65, 2.77, -0.09], "Hf94": [1.91, 2.61, -1.11], "Hf91": [-2.39, 0.34, 2.65], "Hf51": [-3.46, -0.93, -0.05], "O163": [-0.91, 3.03, 1.94], "Hf88": [1.2, -1.19, 3.42], "Hf82": [0.31, 2.1, 3.17], "Hf73": [3.72, 0.65, 0.71], "Hf64": [2.62, -3.08, 0.31], "O194": [0.4, -4.15, 0.91], "O143": [-0.9, 4.73, 0.03], "O175": [-2.14, -4.34, 1.46], "O134": [-3.27, 3.73, 1.06], "Hf52": [1.21, -4.5, 2.74], "Hf63": [0.93, 5.57, -0.42], "Hf80": [-1.78, 5.12, 1.9], "O156": [-0.29, 5.6, 3.12], "O167": [-3.27, 5.06, 3.21]}}, "change of HSE06's formation energy in a cell of twice the area, eV": 0.0, "higher_forms_without_the_electronic_search": {"r²SCAN": [{"eV_higher": 0.28, "net_spin_moment_mu_B": 0, "new_bonds_angstrom": {"Hf64–O194": 2.79, "Hf73–O162": 2.3, "Hf91–O163": 2.5, "O113–W211": 2.02, "O122–W211": 1.82, "O126–W211": 2.23, "O140–W211": 2.3, "O162–W211": 2.04, "O185–W211": 1.99}, "broken_bonds_angstrom": {"Hf51–O122": 3.36, "Hf62–O178": 3.07, "Hf80–O194": 3.28, "Hf86–O162": 3.66, "Hf87–O161": 3.16}}, {"eV_higher": 0.43, "net_spin_moment_mu_B": 0, "new_bonds_angstrom": {"O113–W211": 2.03, "O122–W211": 1.76, "O126–W211": 2.1, "O128–W211": 2.02, "O185–W211": 2.05}, "broken_bonds_angstrom": {"Hf51–O122": 2.93}}, {"eV_higher": 0.48, "net_spin_moment_mu_B": 0, "new_bonds_angstrom": {"O113–W211": 2.03, "O122–W211": 1.79, "O128–W211": 2.2, "O162–W211": 2.02, "O185–W211": 1.88}}, {"eV_higher": 0.66, "net_spin_moment_mu_B": 0, "new_bonds_angstrom": {"Hf64–O194": 2.51, "O113–W211": 2.06, "O122–W211": 1.91, "O126–W211": 2.18, "O128–W211": 2.0, "O162–W211": 2.09, "O185–W211": 2.03}, "broken_bonds_angstrom": {"Hf80–O194": 3.23}}]}}, {"charge": "−1", "formation_energy_eV": {"HSE06": 8.87, "HISS": 8.78, "r²SCAN": 8.41}, "in_HSE06": {"net_spin_moment_mu_B": 1, "atoms": [{"atom": "W211", "bonds_angstrom": {"O122": 1.931, "O185": 2.021, "O113": 2.029, "O162": 2.061, "O140": 2.289, "O126": 2.387}, "iao_charge": 1.29}, {"atom": "Hf51", "bonds_angstrom": {"O195": 1.934, "O174": 2.104, "O189": 2.111, "O106": 2.141, "O140": 2.29, "O139": 2.311, "O126": 2.396}, "iao_charge": 1.57, "iao_charge_in_the_clean_stack": 1.57}, {"atom": "O122", "bonds_angstrom": {"W211": 1.931, "Hf86": 1.934}, "bond_angles_degrees": [108.7], "iao_charge": -0.73, "iao_charge_in_the_clean_stack": -0.77}, {"atom": "Hf62", "bonds_angstrom": {"O112": 1.982, "O166": 1.991, "O138": 2.065, "O183": 2.087, "O199": 2.103}, "iao_charge": 1.6, "iao_charge_in_the_clean_stack": 1.61}, {"atom": "O178", "bonds_angstrom": {"Hf67": 2.112, "Hf95": 2.156, "Hf65": 2.18}, "bond_angles_degrees": [93.1, 93.4, 137.0], "iao_charge": -0.82, "iao_charge_in_the_clean_stack": -0.86}, {"atom": "Hf65", "bonds_angstrom": {"O190": 1.98, "O144": 2.042, "O187": 2.092, "O125": 2.164, "O178": 2.18, "O177": 2.202}, "iao_charge": 1.55, "iao_charge_in_the_clean_stack": 1.55}, {"atom": "O183", "bonds_angstrom": {"Hf62": 2.087, "Hf66": 2.09, "Hf92": 2.101}, "bond_angles_degrees": [101.0, 108.3, 143.4], "iao_charge": -0.78, "iao_charge_in_the_clean_stack": -0.77}, {"atom": "Hf80", "bonds_angstrom": {"O156": 2.003, "O167": 2.006, "O175": 2.06, "O143": 2.06, "O134": 2.164, "O163": 2.467}, "iao_charge": 1.54, "iao_charge_in_the_clean_stack": 1.56}], "new_bonds_angstrom": {"Hf73–O162": 2.24, "Hf91–O163": 2.47, "O113–W211": 2.03, "O122–W211": 1.93, "O126–W211": 2.39, "O140–W211": 2.29, "O162–W211": 2.06, "O185–W211": 2.02}, "broken_bonds_angstrom": {"Hf51–O122": 3.47, "Hf62–O178": 3.14, "Hf65–O183": 2.85, "Hf80–O194": 3.14, "Hf86–O162": 3.75, "Hf87–O161": 3.18, "Hf91–O140": 2.86}, "largest_move_of_a_host_atom_angstrom": {"within 5 Å": 1.32, "beyond": 0.59}, "hirshfeld_spins": {"W211": 0.75}, "hyperfine_couplings_MHz": [{"atom": "W211", "isotope": "W-183", "isotropic": -139.6, "principal_values": [-197.7, -118.3, -102.7]}, {"atom": "O122", "isotope": "O-17", "isotropic": -5.5, "principal_values": [-27.9, 3.9, 7.5]}, {"atom": "O185", "isotope": "O-17", "isotropic": -0.7, "principal_values": [-12.2, 4.4, 5.8]}, {"atom": "O162", "isotope": "O-17", "isotropic": 0.0, "principal_values": [-8.3, 1.7, 6.5]}], "localised_orbitals": [{"eV": 0.52, "spin": "up", "filling": 1.0, "share_on_the_near_atoms": 0.95, "largest_shares": {"W211": 0.59}}, {"eV": 0.87, "spin": "down", "filling": 1.0, "share_on_the_near_atoms": 0.94, "largest_shares": {"W211": 0.55, "Hf88": 0.11}}, {"eV": 1.0, "spin": "up", "filling": 1.0, "share_on_the_near_atoms": 0.95, "largest_shares": {"W211": 0.58, "O122": 0.11}}], "included_correction_for_periodic_images_eV": 0.05, "near_atoms_angstrom": {"W211": [0.15, -0.5, 0.48], "O185": [1.43, 1.06, 0.37], "O122": [-0.39, -1.63, -0.99], "O126": [-1.93, 0.67, 0.53], "O162": [1.98, -1.27, -0.05], "O113": [-0.13, 0.16, 2.38], "O128": [-0.2, 2.23, -1.41], "O140": [-1.68, -1.69, 1.18], "Hf57": [-1.67, 2.62, -0.18], "Hf94": [1.69, 2.62, -1.08], "Hf73": [3.38, 0.36, 0.59], "Hf86": [-1.19, -3.24, -0.28], "O163": [-1.07, 2.73, 1.97], "Hf91": [-2.34, 0.71, 2.61], "Hf88": [1.13, -1.22, 3.31], "Hf51": [-3.61, -1.0, 0.15], "Hf82": [0.3, 2.13, 3.27], "O195": [-3.99, 0.12, -1.38], "O106": [-3.11, -2.9, -0.72], "O189": [-4.28, 0.18, 1.76], "O143": [-0.91, 4.62, 0.1], "O138": [-2.64, -0.97, 3.79], "O134": [-3.3, 3.63, 1.11], "O139": [-4.08, -2.46, 1.87], "O175": [-2.46, -4.46, 1.39], "Hf80": [-1.86, 5.06, 1.87], "O174": [-5.39, -2.04, -0.26], "O156": [-0.34, 5.56, 3.08], "Hf62": [-3.6, -0.89, 5.62], "O167": [-3.28, 5.04, 3.29], "O112": [-2.78, 0.79, 6.25], "O199": [-5.32, -1.0, 4.41], "O166": [-2.27, -2.06, 6.52], "Hf66": [6.22, -0.58, 5.64], "O183": [-5.23, -0.19, 6.72], "Hf95": [-2.53, -2.59, 8.66], "O144": [6.18, -2.26, 6.81], "O178": [-4.59, -2.63, 8.04], "O177": [5.61, -0.05, 7.94], "Hf92": [-5.87, 1.37, 7.97], "O125": [4.72, -2.21, 9.44], "O187": [-5.49, -0.11, 9.49], "Hf65": [-6.48, -1.78, 8.72], "Hf67": [-4.97, -4.5, 8.94], "O190": [-6.23, -3.34, 9.93]}}}, {"charge": "−2", "formation_energy_eV": {"HSE06": 11.02, "HISS": 11.34}, "in_HSE06": {"net_spin_moment_mu_B": 0, "atoms": [{"atom": "W211", "bonds_angstrom": {"O122": 1.96, "O162": 1.987, "O113": 2.048, "O185": 2.14, "O140": 2.252, "O126": 2.625}, "iao_charge": 1.19}, {"atom": "Hf51", "bonds_angstrom": {"O195": 1.946, "O106": 2.111, "O189": 2.152, "O174": 2.196, "O139": 2.223, "O126": 2.253, "O140": 2.476}, "iao_charge": 1.59, "iao_charge_in_the_clean_stack": 1.57}, {"atom": "O122", "bonds_angstrom": {"Hf86": 1.955, "W211": 1.96}, "bond_angles_degrees": [97.2], "iao_charge": -0.75, "iao_charge_in_the_clean_stack": -0.77}, {"atom": "Hf58", "bonds_angstrom": {"O136": 2.001, "O157": 2.077, "O176": 2.093, "O145": 2.094, "O152": 2.117, "O151": 2.169}, "iao_charge": 1.51, "iao_charge_in_the_clean_stack": 1.53}, {"atom": "O101", "bonds_angstrom": {"Hf63": 2.12, "Hf52": 2.132, "Hf64": 2.138}, "bond_angles_degrees": [97.8, 103.2, 113.7], "iao_charge": -0.81, "iao_charge_in_the_clean_stack": -0.81}, {"atom": "Hf62", "bonds_angstrom": {"O112": 1.988, "O166": 1.994, "O138": 2.047, "O199": 2.092, "O183": 2.102}, "iao_charge": 1.6, "iao_charge_in_the_clean_stack": 1.61}, {"atom": "O178", "bonds_angstrom": {"Hf67": 2.107, "Hf95": 2.149, "Hf65": 2.178}, "bond_angles_degrees": [93.2, 93.7, 137.6], "iao_charge": -0.82, "iao_charge_in_the_clean_stack": -0.86}, {"atom": "Hf64", "bonds_angstrom": {"O162": 2.08, "O193": 2.117, "O141": 2.118, "O101": 2.138, "O188": 2.166, "O159": 2.201}, "iao_charge": 1.38, "iao_charge_in_the_clean_stack": 1.61}], "new_bonds_angstrom": {"Hf73–O162": 2.17, "Hf86–O188": 2.37, "Hf91–O163": 2.32, "O113–W211": 2.05, "O122–W211": 1.96, "O126–W211": 2.62, "O140–W211": 2.25, "O162–W211": 1.99, "O185–W211": 2.14}, "broken_bonds_angstrom": {"Hf51–O122": 3.3, "Hf58–O101": 3.03, "Hf62–O178": 3.18, "Hf64–O109": 3.12, "Hf65–O183": 2.88, "Hf86–O162": 3.75, "Hf86–O175": 3.0, "Hf87–O161": 3.19, "Hf91–O140": 2.96}, "largest_move_of_a_host_atom_angstrom": {"within 5 Å": 1.76, "beyond": 0.87}, "localised_orbitals": [{"eV": 0.05, "spin": "up", "filling": 1.0, "share_on_the_near_atoms": 0.91, "largest_shares": {"W211": 0.46, "Hf64": 0.11}}, {"eV": 0.07, "spin": "down", "filling": 1.0, "share_on_the_near_atoms": 0.91, "largest_shares": {"W211": 0.44, "Hf64": 0.12}}, {"eV": 1.19, "spin": "up", "filling": 1.0, "share_on_the_near_atoms": 0.93, "largest_shares": {"W211": 0.47, "O122": 0.1}}, {"eV": 1.24, "spin": "down", "filling": 1.0, "share_on_the_near_atoms": 0.92, "largest_shares": {"W211": 0.43, "O122": 0.1, "Hf88": 0.07}}], "included_correction_for_periodic_images_eV": 0.18, "near_atoms_angstrom": {"W211": [0.29, -0.54, 0.45], "O122": [-0.58, -1.28, -1.14], "O185": [1.47, 1.22, 0.68], "O126": [-2.07, 0.62, 0.51], "O162": [2.03, -0.82, -0.46], "O113": [-0.11, 0.09, 2.36], "O128": [-0.16, 2.12, -1.29], "O140": [-1.49, -1.73, 1.16], "Hf57": [-1.71, 2.57, -0.15], "Hf86": [-1.0, -3.04, -0.41], "Hf94": [1.67, 2.7, -0.9], "O163": [-1.09, 2.58, 1.94], "Hf73": [3.42, 0.43, 0.64], "Hf91": [-2.31, 0.72, 2.6], "Hf64": [2.44, -2.72, 0.29], "Hf88": [1.18, -1.23, 3.3], "Hf51": [-3.61, -0.97, 0.14], "Hf82": [0.36, 2.08, 3.19], "O188": [1.16, -3.64, -1.19], "O106": [-3.01, -2.83, -0.68], "O141": [2.34, -2.78, 2.41], "O136": [1.69, 3.99, 0.65], "O195": [-4.19, 0.12, -1.37], "O193": [4.1, -1.52, 0.83], "O189": [-4.3, 0.23, 1.78], "O138": [-2.59, -0.97, 3.77], "O152": [2.24, 2.84, 3.26], "O139": [-4.04, -2.32, 1.85], "O157": [4.18, 2.19, 1.87], "O159": [4.17, -3.04, -1.03], "O101": [2.15, -4.78, 0.78], "Hf52": [1.09, -4.5, 2.61], "Hf58": [3.27, 4.05, 1.87], "Hf63": [0.74, 5.67, -0.46], "O174": [-5.44, -2.12, -0.26], "O176": [4.77, 4.45, 0.46], "Hf62": [-3.55, -0.89, 5.57], "O145": [2.39, 5.42, 3.18], "O112": [-2.71, 0.78, 6.24], "O199": [-5.28, -0.98, 4.4], "O166": [-2.24, -2.06, 6.52], "O151": [4.88, 5.03, 2.95], "O183": [-5.18, -0.17, 6.7], "Hf95": [-2.51, -2.59, 8.65], "O178": [-4.57, -2.62, 8.04], "Hf65": [-6.46, -1.78, 8.72], "Hf67": [-4.95, -4.49, 8.94]}}}], "to_add_to_HSE06's_formation_energies_eV": {"with W from monolayer WSe₂ that is in equilibrium with the element Se": 1.91, "with Hf from amorphous HfO₂ that is in equilibrium with the element O": -10.51}, "charges_tried_and_not_held": {"r²SCAN": {"−2": "an electron lay in the stack's own empty states, wholly or in part"}}, "agreement_of_the_functionals": {"formation_energies_of_one_sign": "5 of 5"}, "run_times": ["r²SCAN relaxation in our DFT code, 25 runs (210 atoms): 117 to 2,767 s each on 16 vCPUs (AMD EPYC, AMD EPYC 9755, Intel Xeon, Intel Xeon 6975P-C).", "search of the defect's forms with the learned potential PET-MAD, 2 runs (210 atoms): 209 to 270 s each on 16 vCPUs (AMD EPYC).", "r²SCAN single point with a search for lower states in our DFT code, 5 runs (210 atoms): 255 to 651 s each on 32 vCPUs (AMD EPYC, Intel Xeon).", "r²SCAN rough single points on the proposed forms in our DFT code, 4 runs (210 atoms): 60 to 259 s each on 16 vCPUs (AMD EPYC, Intel Xeon).", "relaxations with a learned potential, and not DFT, 8 runs (210 atoms): 6 to 15 s each on one shared H100.", "HSE06 relaxation in our DFT code, 2 runs (210 to 420 atoms): 37 to 58 s each on one H200.", "HSE06 single point with a search for lower states in our DFT code (210 atoms): 66 s on one H200.", "HSE06 relaxation in our DFT code, 12 runs (210 to 420 atoms): 27 to 284 s each on one H100.", "HSE06 single point with a search for lower states in our DFT code, 10 runs (210 atoms): 69 to 154 s each on one H100.", "HISS single point with a search for lower states in our DFT code, 5 runs (210 atoms): 94 to 199 s each on one H100.", "HISS single point with a search for lower states in our DFT code (210 atoms): 122 s on one H200.", "TASK single point with a search for lower states in our DFT code, 5 runs (210 atoms): 25 to 84 s each on one H100.", "TASK single point with a search for lower states in our DFT code (210 atoms): 364 s on 32 vCPUs (AMD EPYC).", "r²SCAN relaxation in our DFT code (210 atoms): 15 s on one H100."]}